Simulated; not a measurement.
{"formula": "Hf3TiO8", "space_group": "P-1", "property": "lattice thermal conductivity", "of": {"temperature_K": 600}, "method": {"name": "the phonons' Boltzmann equation with three-phonon, four-phonon and isotope scattering, and wave-like tunnelling between branches, on forces from r²SCAN", "program": "The DFT code, phono3py 4.13 and FourPhonon 1.3, with our own scripts for the force constants", "known_error": "In our test of r²SCAN near 300 K on 7 crystals with such strongly damped phonons, it was typically a factor of 1.4 from the measured value, and mostly too low."}, "notes": ["The conductivity is the ordered model's. Scattering by disorder is left out, so the disordered alloy's may be several times lower, above all where it mixes unlike masses.", "The conductivity is a mean over directions, for the perfect lattice as it is at 0 K, whether or not that survives to this temperature.", "The force constants were fitted to the forces in 142 randomly displaced supercells, with Born charges found by perturbation theory with r²SCAN.", "The strongest bonds set the cubic forces' share, which says little of a loosely held atom.", "The carriers' medians are weighted by the heat that each mode carries, and that of the free path needn't be the product of the other two. These medians follow whichever modes still carry the heat, so more scattering can raise them.", "Branches are counted from the lowest at each wavevector.", "The phonons' mesh has 315 wavevectors, and a listed mode's share of the heat is that of all its equivalent wavevectors together. The modes nearest Γ also stand for the longer waves that the mesh misses, so their shares, and those of the lowest frequencies, depend on the mesh.", "Tunnelling between branches is in the conductivity, and is left out of the shares of the heat and of the medians. Tunnelling isn't calculated again for any figure in grains, with one isotope or without four-phonon scattering.", "The grains' walls are taken to scatter every phonon.", "Wavevectors q are in the reciprocal axes of the conventional cell.", "The values leave out spin–orbit coupling.", "The remaining notes are on the crystal's structure and ground state.", "In a wide-gap oxide of Ti, V, Nb, Ta, Mo or W, the gap in r²SCAN is typically 0 to 15% below the measured edge of absorption, by our tests."], "caution": "Some of these results are doubtful; see the notes after them.", "values": {"conductivity_W_per_m_K": 2.7, "conductivity_by_axis_W_per_m_K": {"a": 2.6, "b": 2.6, "c": 3.0}, "principal_conductivities_W_per_m_K": [2.5, 2.6, 3.1], "isotopically_pure_conductivity_W_per_m_K": 2.7, "conductivity_in_100_nm_grains_W_per_m_K": 2.5, "lattice_thermal_diffusivity_mm2_per_s": 0.79, "isochoric_heat_capacity_MJ_per_m3_K": 3.43, "heat_carriers": {"median_free_path_nm": 8.4, "median_speed_km_per_s": 2.9, "median_lifetime_ps": 2.7, "percent_of_heat_capacity_that_carries_half_the_heat": 0.86}, "frequency_below_which_heat_is_carried_cm-1": {"50%": 69, "90%": 418}, "percent_of_heat_by_frequency_cm-1": {"0 to 100": 66, "100 to 200": 15, "200 to 300": 4, "300 to 400": 4, "400 to 500": 4, "500 to 600": 3, "over 600": 4}, "percent_of_heat_by_branch": {"1": 16, "2": 26, "3": 17, "4": 5, "5": 5, "6": 1, "7 to 72": 29}, "modes_that_carry_the_most_heat": [{"branch": 3, "at": "q = (0, 0, 1/5)", "equivalent_wavevectors": 2, "frequency_cm-1": 43, "speed_km_per_s": 6.5, "lifetime_ps": 10, "percent_of_heat": 3.6}, {"branch": 3, "at": "q = (1/9, 0, 0)", "equivalent_wavevectors": 2, "frequency_cm-1": 47, "speed_km_per_s": 6.2, "lifetime_ps": 6.8, "percent_of_heat": 2.5}, {"branch": 2, "at": "q = (1/9, 0, 0)", "equivalent_wavevectors": 2, "frequency_cm-1": 26, "speed_km_per_s": 3.9, "lifetime_ps": 13, "percent_of_heat": 1.9}, {"branch": 1, "at": "q = (1/9, −1/7, 0)", "equivalent_wavevectors": 2, "frequency_cm-1": 36, "speed_km_per_s": 3.8, "lifetime_ps": 12, "percent_of_heat": 1.9}, {"branch": 2, "at": "q = (0, 1/7, 0)", "equivalent_wavevectors": 2, "frequency_cm-1": 28, "speed_km_per_s": 3.5, "lifetime_ps": 12, "percent_of_heat": 1.8}, {"branch": 2, "at": "q = (0, 0, 1/5)", "equivalent_wavevectors": 2, "frequency_cm-1": 23, "speed_km_per_s": 3.6, "lifetime_ps": 16, "percent_of_heat": 1.6}, {"branch": 1, "at": "q = (0, 0, 1/5)", "equivalent_wavevectors": 2, "frequency_cm-1": 19, "speed_km_per_s": 3.0, "lifetime_ps": 20, "percent_of_heat": 1.5}, {"branch": 3, "at": "q = (0, 1/7, 0)", "equivalent_wavevectors": 2, "frequency_cm-1": 52, "speed_km_per_s": 5.8, "lifetime_ps": 3.3, "percent_of_heat": 1.4}], "heat_capacity_weighted_anharmonic_linewidth_percent_of_frequency": 5.1, "cubic_forces_at_classical_thermal_displacements_percent_of_harmonic": 17, "four_phonon_percent_of_heat_carrying_phonons_scattering": 14, "tunnelling_percent_of_conductivity": 34}, "structure": {"cell": {"a": 5.044, "b": 5.26, "c": 10.203, "alpha": 90.66, "beta": 90.83, "gamma": 99.17}, "sites": [["Hf", "2i", 0.2154, 0.2859, 0.4804], ["Hf", "2i", 0.2183, 0.2916, 0.9786], ["Hf", "2i", 0.2201, 0.794, 0.7704], ["Ti", "2i", 0.2484, 0.7938, 0.2731], ["O", "2i", 0.0391, 0.0346, 0.6243], ["O", "2i", 0.0505, 0.0217, 0.1219], ["O", "2i", 0.0613, 0.533, 0.6248], ["O", "2i", 0.0633, 0.5293, 0.1342], ["O", "2i", 0.4273, 0.6471, 0.407], ["O", "2i", 0.426, 0.6567, 0.9168], ["O", "2i", 0.4337, 0.137, 0.3383], ["O", "2i", 0.4449, 0.16, 0.8323]], "relaxed_in": "r²SCAN", "starting_structure": "an ordered model of a disordered alloy, made by putting other elements into a structure from the Materials Project or the Crystallography Open Database and relaxing it with the learned potential PET-OMat"}, "ground_state": {"method": "r²SCAN", "program": "dft", "energy_above_hull_meV_per_atom": 27, "magnetic_order": "none"}, "notes_on_the_results": {"notes": ["The direction of the lowest principal value lies 22° from b.", "The conductivity would be 12% higher without four-phonon scattering, and unchanged in the relaxation-time approximation.", "Our own correction for the longest sound waves, which phono3py's mesh samples poorly, gives 9% of the conductivity.", "At 600 K its phonons are strongly damped. Heat then also shifts their frequencies, which is left out, and can change the value by a third or more.", "A separate calculation of its harmonic spectrum, by frozen waves, found no imaginary mode at its own wavevectors."]}, "run_times": {"this_property": ["Drawing of randomly displaced supercells: 4 s on 4 vCPUs (Intel Xeon).", "r²SCAN single point, 130 runs: from 10 s (72 atoms, 6 k-points) to 50 s (120 atoms, 6 k-points) on 16 vCPUs, summing to 56 min.", "r²SCAN single point, 16 runs (72 atoms, 4 k-points): 26 to 35 s each on 4 vCPUs (AMD EPYC), summing to 8.3 min.", "r²SCAN DFPT permittivity and Born charges with their ground state (24 atoms, 40 k-points, further k-points of its own for the field's response): 98 s on 4 vCPUs (Intel Xeon 6975P-C).", "phono3py and FourPhonon, phonon Boltzmann transport with three-phonon scattering and randomly sampled four-phonon processes, after a fit of force constants to given forces (24 atoms, 315 three-phonon q-points): 19 min on 16 vCPUs (AMD EPYC).", "Together these used 21 vCPU-hours."]}}